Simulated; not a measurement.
{"formula": "AsSeI", "space_group": "P2_1/c", "property": "relaxed structure and ground state", "method": {"name": "RPBE", "program": "dft", "in_general": "The crystal is relaxed with density functional theory in a plane-wave PAW code, using RPBE, a GGA functional, with spin. DFT starts from a learned potential's guess (PET-MAD or PET-OMat) where that lies near the starting structure, and from the starting structure too where the guess goes far. A few collinear magnetic orders are tried wherever a moment survives, and the relaxation keeps the starting symmetry unless such an order lowers it. All this is at 0 K, for perfectly ordered crystals, without zero-point energy, spin–orbit coupling, a Hubbard U or long-range dispersion forces.", "caveats": ["Spin–orbit coupling, which is left out, may narrow this gap. In our tests on 207 iodides, pooled over methods from PBE and r²SCAN to hybrids and G₀W₀, it took 0.2 eV off the gap in the median, and up to 0.5."]}, "caution": "Some of these results are doubtful; see the notes after them.", "structure": {"cell": {"a": 11.8, "b": 5.184, "c": 16.181, "beta": 136.52}, "sites": [["As", "4e", 0.1708, 0.3242, 0.344], ["Se", "4e", 0.0706, 0.6854, 0.2068], ["I", "4e", 0.3177, -0.0418, 0.0488]], "relaxed_in": "RPBE", "starting_structure": "a measured one from the Crystallography Open Database", "before_relaxation": {"space_group": "P2_1/c", "cell": {"a": 8.839, "b": 4.189, "c": 12.729, "beta": 129.99}, "sites": [["As", "4e", 0.2187, 0.1378, 0.3608], ["Se", "4e", 0.0844, 0.5389, 0.1814], ["I", "4e", 0.3577, 0.0106, 0.0819]]}}, "values": {"volume_Å3_per_atom": 56.76, "density_g_per_cm3": 2.74, "formation_energy_eV_per_atom": -0.162, "band_gap_eV": 2.13, "least_direct_gap_eV": 2.15, "magnetic_order": "none"}, "measured": ["Measured at an unlisted temperature: a = 8.839 Å, b = 4.189 Å, c = 12.729 Å and β = 129.99° (Doklady Akademii Nauk SSSR 251, 1396, 1980; COD 1530126). The relaxed volume is 88.6% larger. In the measured cell, the relaxed fractional coordinates put the farthest atom 0.85 Å from its measured place."], "notes_on_the_results": {"notes": ["Relaxed AsSeI: space group P2_1/c, 12 atoms in the primitive cell, 56.76 Å³ per atom, 2.74 g/cm³", "Neighbours: As has 2 Se at 2.43 and 2.45 Å and 1 I at 2.63 Å [AsSe₂I trigonal pyramid]. Se has 2 As at 2.43 and 2.45 Å (102° apart). I has 1 As at 2.63 Å.", "The strongest bonds, judged by their lengths, form chains, and the shortest contact between those is As–I at 4.97 Å.", "DFT ends in this structure from a learned potential's guess, which lay near the starting structure.", "Formation energy: −0.162 eV per atom, from grey As (space group R-3m), trigonal Se (space group P3_121) and solid I₂ (space group Cmce).", "Magnetism: no moments survive from a start with parallel spins.", "Band gap (RPBE): 2.13 eV, indirect, from Γ to the zone-boundary point k = (0.5, 0, 0). The least direct gap is 2.15 eV, at the zone-boundary point k = (0.5, 0, 0). Spin–orbit coupling, which is left out, may narrow this gap. In our tests on 207 iodides, pooled over methods from PBE and r²SCAN to hybrids and G₀W₀, it took 0.2 eV off the gap in the median, and up to 0.5. Here k is in the reciprocal axes of the conventional cell."], "on_the_method": {"caveats": ["Its layers, chains or molecules are all but unbound in this functional, so its volume probably depends on where the relaxation stopped."]}}, "run_times": {"this_calculation": ["RPBE single point (12 atoms, 24 k-points, spin-polarised): 32 s on 4 vCPUs (Intel Xeon).", "RPBE relaxation, unconverged (12 atoms, 24 k-points, 30 steps): 4.1 min on 4 vCPUs (AMD EPYC).", "RPBE relaxation (12 atoms, 12 k-points, 2 steps): 16 s on 4 vCPUs (AMD EPYC).", "RPBE relaxation (12 atoms, 72 k-points, 2 steps): 40 s on 16 vCPUs (Intel Xeon).", "RPBE single point with band energies (12 atoms, 12 k-points, bands at 59 k-points): 10 s on 16 vCPUs (AMD EPYC).", "RPBE single point with band energies, 2 runs (12 atoms, 12 k-points): 26 s (bands at 38 k-points) and 32 s (bands at 20 k-points) on 4 vCPUs.", "Together these used 37 vCPU-minutes."]}}